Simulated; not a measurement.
{"formula": "Sc4ZnSnO", "space_group": "Cmcm", "property": "plasma frequency and Fermi velocity", "method": {"name": "r²SCAN", "program": "The DFT code and BoltzTraP2 26.3.1", "known_error": "In our tests on 28 metals, its plasma frequencies missed the measured ones by 13% in the median and were mostly too high, most of all in the magnets Fe and FeSn, at 1.7 and 2.6 times the measured."}, "notes": ["BoltzTraP2 interpolated the bands from 980 irreducible k-points. The sums over the Fermi surface are at 300 K, without spin–orbit coupling. The plasma frequency is Drude's, unscreened. All electrons are taken to have one mean free path λ, which isn't calculated. Correlations that make electrons heavier are left out."], "structure": {"cell": {"a": 6.022, "b": 14.915, "c": 6.036}, "sites": [["Sc", "4c", 0, 0.0756, 0.25], ["Sc", "4c", 0, 0.4094, 0.25], ["Sc", "8d", 0.25, 0.25, 0], ["Zn", "4c", 0, 0.8821, 0.25], ["Sn", "4c", 0, 0.6059, 0.25], ["O", "4c", 0, 0.2523, 0.25]], "relaxed_in": "r²SCAN", "starting_structure": "a calculated one from the Alexandria database"}, "values": {"plasma_frequency_eV": 1.33, "rms_fermi_velocity_1e5_m_per_s": 2.1, "resistivity_times_mean_free_path_1e-16_ohm_m2": 63.0, "lowest_plasma_frequency_eV": 1.27, "highest_plasma_frequency_eV": 1.41, "resistivity_times_mean_free_path_along_best_axis_1e-16_ohm_m2": 58.0, "resistivity_times_mean_free_path_along_worst_axis_1e-16_ohm_m2": 66.7}, "ground_state": {"method": "r²SCAN", "program": "dft", "energy_above_hull_meV_per_atom": 96, "magnetic_order": "none"}, "notes_on_the_results": {"notes": ["The plasma frequency is 1.41 eV along b, 1.30 along a and 1.27 along c, with a root mean square of 1.33. On their own k-mesh, these sums have 0.30 states per eV and atom at the Fermi level.", "The resistivity times λ is 58.0 × 10⁻¹⁶ Ω m² along b, 65.1 along c and 66.7 along a, with a harmonic mean of 63.0."]}, "run_times": {"this_property": ["r²SCAN single point with band energies, 7 runs (14 atoms, 160 k-points): from 10 s (bands at 62 k-points) to 54 s (bands at 980 k-points) on 16 vCPUs, summing to 2.8 min.", "BoltzTraP2, band interpolation and Boltzmann transport, 4 runs (14 atoms): from 3 s (6 bands, 62 irreducible k-points) to 6 s (7 bands, 980 irreducible k-points) on 4 vCPUs (Intel Xeon), summing to 15 s.", "Together these used 46 vCPU-minutes."]}}